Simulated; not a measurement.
{"formula": "BaSn5", "space_group": "P6/mmm", "property": "sound speeds, the Debye temperature, and rough estimates of the thermal conductivity", "method": {"name": "Christoffel's equation for sound, starting from the crystal as relaxed in r²SCAN+D4", "program": "dft", "run_in": "r²SCAN+D4", "by_quantity": ["Debye temperature, longitudinal speed of sound, transverse speed of sound: r²SCAN+D4, from the elastic constants"], "in_general": "The elastic constants, from strained cells in the ground state's own method, give the speeds and the Debye temperature. Cahill's model gives the conductivity of a glass, and Slack's formula a rough one for the crystal, with no scattering calculated and the anharmonicity guessed from Poisson's ratio. In our test on 51 measured crystals, with r²SCAN's elastic constants, Slack's was typically off by a factor of 2.6, either way. The ground state's own program gives the stresses. Our own scripts fit the elastic constants to them, and apply the published formulas."}, "values": {"longitudinal_sound_speed_of_a_polycrystal_in_km/s": 3.02, "shear_sound_speed_of_a_polycrystal_in_km/s": 1.52, "Debye_mean_of_the_sound_speeds_in_km/s": 1.66, "highest_sound_speed_in_any_direction_in_km/s": 3.2, "lowest_sound_speed_in_any_direction_in_km/s": 1.1, "acoustic_impedance_of_a_polycrystal_in_MRayl": 20.4, "Debye_temperature_from_the_elastic_constants_in_K": 159, "least_lattice_thermal_conductivity_at_300_K_by_Cahill's_model_in_W/(m_K)": 0.34, "lattice_thermal_conductivity_at_300_K_by_Slack's_formula_in_W/(m_K)": null}, "structure": {"cell": {"a": 5.374, "c": 7.178}, "sites": [["Ba", "1a", 0, 0, 0], ["Sn", "1b", 0, 0, 0.5], ["Sn", "4h", "1/3", "2/3", 0.2952]], "relaxed_in": "r²SCAN+D4", "starting_structure": "a calculated one from the Materials Project"}, "notes_on_the_results": {"notes": ["Sound, from the elastic constants by the DFT code's r²SCAN+D4: in a polycrystal 3.02 km/s lengthwise and 1.52 in shear, from a bulk modulus of 40.7 GPa, a shear modulus of 15.7 GPa and a density of 6.76 g/cm³. Its acoustic impedance is 20.4 MRayl.", "The three waves' speeds in km/s are 3.20, 1.78 and 1.10 along a; 3.09, 1.78 and 1.78 along c. Over all directions they range from 1.10 to 3.20.", "Debye temperature: 159 K, from a mean speed of 1.66 km/s, which is over the single crystal's directions and weights the slowest waves most.", "Cahill's model gives 0.34 W/(m K) at 300 K for the conductivity that its lattice would have as a glass, which is roughly the least that it could have.", "In r²SCAN+D4 it is a metal, whose electrons carry and scatter heat, so Slack's estimate is left out.", "A scan of these strained cells with the program dftd4 found no sharp step in D4."]}, "run_times": {"this_calculation": ["r²SCAN+D4 relaxation in a fixed cell for the elastic constants, 5 runs (6 atoms, 1,690 k-points): from 14 s (3 steps) to 84 s (6 steps) on 16 vCPUs, summing to 4.1 min.", "dftd4, D4 dispersion coefficients under strain (6 atoms): 1 s on 4 vCPUs (AMD EPYC).", "Together these used 65 vCPU-minutes."]}}